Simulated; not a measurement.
{"formula": "(NH4)2Mg3(SO4)3(OH)2·2H2O", "space_group": "Cmc2_1", "property": "point defect", "of": {"defect": "N on O's site", "site": ["O", "8b", 0.1189, 0.2325, 0.6549]}, "method": {"name": "r²SCAN+rVV10 supercell at one k-point, searched from several starting structures in PBEsol, corrected for its size, and set against HSE06's band edges", "program": "VASP 6.6.1, with our DFT code for the band edges and the permittivity, and pydefect 0.10.1 for the correction"}, "notes": ["Only the nearest neighbours are listed, so longer bonds may be left out.", "The remaining notes are on the crystal's structure and ground state.", "The gap in r²SCAN+rVV10 is typically 20 to 30% too narrow, by our tests."], "caution": "Some of these results are doubtful; see the notes after them.", "values": {"stable_charges": null, "transition_levels": null, "formation_energy_with_fermi_level_at_valence_band_top_eV": null, "formation_energy_with_fermi_level_in_mid_gap_eV": null}, "structure": {"cell": {"a": 17.955, "b": 7.447, "c": 9.773}, "sites": [["N", "8b", 0.1943, 0.0357, 0.0023], ["H", "4a", 0, 0.1958, 0.5068], ["H", "4a", 0, 0.473, 0.7565], ["H", "8b", 0.084, 0.1664, 0.7125], ["H", "8b", 0.1631, 0.2575, 0.7113], ["H", "8b", 0.1571, 0.0532, 0.5458], ["H", "8b", 0.219, 0.0207, 0.4177], ["H", "8b", 0.1677, 0.1528, 0.9777], ["H", "8b", 0.2354, 0.059, 0.0731], ["Mg", "4a", 0, 0.1984, 0.26], ["Mg", "8b", 0.085, 0.4602, 0.5432], ["S", "4a", 0, 0.1879, 0.939], ["S", "8b", 0.1725, 0.2994, 0.2694], ["O", "4a", 0, 0.0772, 0.8125], ["O", "4a", 0, 0.0707, 0.0606], ["O", "4a", 0, 0.3074, 0.4555], ["O", "4a", 0, 0.4531, 0.1753], ["O", "8b", 0.0672, 0.3026, 0.9363], ["O", "8b", 0.1136, 0.1605, 0.2592], ["O", "8b", 0.1189, 0.2325, 0.6549], ["O", "8b", 0.1605, 0.4091, 0.3931], ["O", "8b", 0.1711, 0.413, 0.1447], ["O", "8b", 0.2455, 0.209, 0.279]], "relaxed_in": "r²SCAN+rVV10", "starting_structure": "a measured one from the Crystallography Open Database"}, "ground_state": {"method": "r²SCAN+rVV10", "program": "our DFT code", "energy_above_hull_meV_per_atom": 0, "magnetic_order": "none"}, "notes_on_the_results": {"notes": ["Charges from +1 to −1 were calculated, in a supercell of 152 atoms whose images lie 9.7 Å apart. There, at one mean-value k-point, away from Γ, VASP relaxed twelve defect structures with PBEsol, and then, with r²SCAN+rVV10, the best at each charge that the defect held. A relaxation stops, often at its first step in the second functional, once it is predicted to gain under 4 meV more in the first or 8 meV in the second, and that gain is counted. One that runs out of steps may have up to 50 meV left. The size correction (after Kumagai and Oba) uses a static permittivity of 5.7 to 8.6 by axis. Of three sites it is on the one that is lowest at a charge of −1, by 0.37 and 1.06 eV in PBEsol. Its other charges were started only there, and on another site its levels may differ. Of the ten sites that O has, only three were calculated.", "The band edges are HSE06's, by our DFT code, 7.2 eV apart. Aligned by the mean electrostatic potential, HSE06's valence-band top lies 0.84 eV below r²SCAN+rVV10's, and its conduction-band bottom 0.48 eV above r²SCAN+rVV10's, whose gap is 5.91 eV with the supercell's settings. Unless it is said below, a deep level stays put while those edges move, so its depth changes by that edge's shift.", "The defect's levels aren't settled, since at a charge of +1 and 0 a run didn't finish or didn't settle.", "The study goes on without counting those runs of the defect, so none of the numbers below is settled. As the Fermi level rises through the gap, the defect's charge goes from +1 to 0, then −1. (+1/0) isn't settled: it comes out 0.86 eV above the valence-band top and 6.37 eV below the conduction-band bottom, but would move towards the trapped hole's level by as much as that one is too deep. The crossing (+1/−1) doesn't depend on that, and lies 2.08 eV above the valence-band top. (0/−1) lies 3.29 eV above the valence-band top and 3.94 eV below the conduction-band bottom: its hole traps itself on a single N (one with 3 H and 1 Mg neighbours). That comes from the closed shell's own orbital, counted from the band edge, which avoids the self-interaction that spreads such a carrier. This level moves with that edge, so HSE06's shift is no part of its depth. A missing state could only deepen the acceptor level.", "At a charge of −1, it has 3 H at 1.02 to 1.05 Å, where O had 2 H at 0.98 Å, and 2 H atoms have moved 1.5 to 1.7 Å off their sites. At a charge of +1, it has 2 H at 1.03 Å, where O had 2 H at 0.98 Å, and lies 1.4 Å off the site, and one H atom has moved 2.2 Å off its site. At a charge of 0 the defect has the trapped hole. 83% of its orbital is on one N. The N's 3 bonds to H, of 1.02 to 1.05 Å, lengthen by between 0.00 and 0.91 Å, and its bond to Mg, of 2.08 Å, lengthens by 0.04 Å. The N moves 0.38 Å relative to those neighbours. A bond forms between one H and one N, which close from 1.78 to 1.01 Å. A bond breaks between one H and one N, which part from 1.05 to 1.96 Å.", "Formation energy, not settled: 1.23 eV with the Fermi level in mid-gap (0.70 eV at the valence-band top and −2.38 eV at the conduction-band bottom), with chemical potentials, counted from the elements at 0 K, of −0.55 eV for N and −2.34 eV for O, in equilibrium with elemental S, solid Mg(OH)₂ from the Materials Project, solid MgSO₄·H₂O from the Materials Project and solid MgSO₄·7H₂O from the Materials Project. By these energies the crystal can't form from H₂, N₂ and O₂ at 1000 K and 1 bar (−0.71 eV for H, −1.03 eV for N and −1.10 eV for O), so the growth that needs the least of those gases is taken, whether or not it is the best. Where the energy is below zero, the defect would form until it had moved the Fermi level.", "At a charge of 0 the defect can capture an electron from the conduction-band bottom, which frees 3.94 eV. Its luminescence isn't settled, since its levels aren't, so these numbers are only for information. The atoms then move, by 2.7 amu^½ Å in mass-weighted distance, and give 2.15 eV to phonons, so the emission peaks at 1.80 eV. Of that relaxation, 0.44 eV is the correction for the cell's size, mostly for the ions' polarisation beyond it. The motion and its forces are only those within the cell. By the forces that set off that motion, the phonons' mean energy is 112 meV, and so the Huang–Rhys factor is 19. That makes the band 1.15 eV wide at half its height in the cold, and 1.17 eV at 300 K. The two states' parabolas cross 0.38 eV up, which is the classical barrier to capture without light. Any error in HSE06's gap passes into these energies.", "At a charge of +1 and 0 at least one starting structure didn't settle, or rearranged the whole cell, and is left out."], "on_the_method": {"known_error": "This sort of defect wasn't checked systematically, but donors' levels deeper than 0.1 eV were 0.4 eV from measured ones on average, and anion vacancies' 0.6 eV; formation energies were 0.5 eV off for Schottky and Frenkel pairs, nearly all in halides, and a like calculation of neutral oxygen vacancies was 0.8 eV off."}}, "run_times": {"this_property": ["Our DFT code, r²SCAN single point, 2 runs (76 atoms): 16 s (3×3×3 k-mesh) and 31 s (72 k-points) on 16 vCPUs (AMD EPYC).", "Our DFT code, r²SCAN single point with band energies, 4 runs (76 atoms): from 21 s (3×3×3 k-mesh, bands at 10 k-points) to 41 s (3×3×3 k-mesh, bands at 34 k-points) on 16 vCPUs, summing to 2.0 min.", "Our DFT code, HSE06 single point with band energies (76 atoms, 12 k-points, bands at 1 k-point): 2.6 min on 32 vCPUs (Intel Xeon).", "Our DFT code, r²SCAN DFPT Γ-point phonons, permittivity and Born charges with their ground state (76 atoms, 3×3×3 k-mesh, further k-points of its own for the field's response): 18 min on 16 vCPUs (Intel Xeon).", "pydefect, finite-size charge corrections, 21 runs: 2 to 5 s each on 4 vCPUs, summing to 61 s.", "Its runs, timed or not, include those on the perfect crystal, and any on an element, but not those behind its hull of competing phases."]}}